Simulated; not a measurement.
{"step": "CH3CH2CH3* → CH3CH2CH2* + H*", "face": "θ-CuAl₂(001)", "about": "Part of a network of reactions for the thermal atomic layer deposition of CuAl2 on itself. The slab was cut from the crystal at rev-vdW-DF2's lattice (a = 6.044, c = 4.870 Å), and is 7.1 Å thick, with its lowest 55% of atoms held and Al outermost. In rev-vdW-DF2 it had the lowest surface energy of 29 endings of 9 low-index faces that aren't polar, each in its smallest cell, at chemical potentials midway between those of the film's equilibria with its two neighbouring solids. In rev-vdW-DF2's tests of this slab with Cl, CO and an adatom, a finer k-mesh than the energies' moved an energy of adsorption by up to 0.07 eV (5.8%), a wider cell (where the site was the same) by 0.02 eV (1.8%), and more held layers by 0.10 eV (8.0%), where the percentages are of those energies' mean size. The film is taken to be this form of the crystal, though it may grow in another, or be amorphous.", "method": "Plane-wave PAW DFT in our DFT code. rev-vdW-DF2 made the structures and vibrations, from starts that learned potentials proposed, and r²SCAN+rVV10, optB88-vdW and RPBE are single points on those structures. optB88-vdW is close kin to rev-vdW-DF2, so their agreement shows little, and RPBE has no dispersion, so it binds large fragments too weakly. A star marks what is adsorbed. Each fragment is alone in its cell on a clean face, where a film that grows is crowded and rough. Energies are electronic, with no zero-point energy unless they say so. The slab is Al64Cu24, with its lowest 48 atoms held, in a cell of 1.46 nm² by 25 Å, with a dipole correction. Its k-mesh is 3×3 for structures and 3×3 for energies, which are extrapolated from a Gaussian smearing of 0.2 eV. Each energy had a search for lower electronic states. rev-vdW-DF2's also tested for a magnet, and the other methods have spin only where it found one. Wavenumbers are with the slab held still, so by the reduced mass the stretch of a bond to one of its atoms is too low, by up to about half where that atom is much the lighter. Reactants and products are each at their lowest found, and apart, from runs that aren't among those timed here. Free molecules and solids were relaxed in rev-vdW-DF2 too, in cells and meshes of their own, and each method has one cutoff for them and the slab. Atoms count as bonded within 1.22 times the sum of their covalent radii plus 0.1 Å, and hollows of different stacking aren't told apart.", "search": "The learned potential PET-MAD began 18 scans and 40 guesses with the bonds half made, and refined the lowest, which it also tried at 24 other places. Another learned potential climbed from 32 copies of the lowest tops. DFT tried 4 of the lowest paths, and a lower one may exist. Moves between sites and conformers are taken to be faster than the step. One calculator jumped between all these structures, which is the likely cause of any warning on its trajectory's energy.", "known_errors": ["Against 15 barriers of small molecules on Ru, Rh, Ir and NiAl, derived from measurements (three are those of functionals that match molecular beams, one of them RPBE), the mean absolute error was 0.41 eV (46% of the mean size) in rev-vdW-DF2, 0.50 (55%) in r²SCAN+rVV10, 0.35 (39%) in optB88-vdW and 0.16 (18%) in RPBE. On average rev-vdW-DF2 put the 7 from the gas 0.56 eV (77%) too low, the 5 splittings on the surface 0.29 eV (31%) too low and the 3 recombinations 0.28 eV (22%) too high. In rev-vdW-DF2, 29 differences between them of over 0.2 eV (0.87 on average) were 58% off, and 86% had the right sign. So rev-vdW-DF2 missed our pass mark (0.2 eV and 25%, with differences under 50% off and 85% right in sign). RPBE met it. Trends between faces are barely tested. No measured case had a halogen, a precursor or a large ligand, or was on Mo or a silicide.", "A random 162 steps were searched again on PET-MAD alone, about three times as hard and from another seed. In rev-vdW-DF2 its top was over 0.1 eV lower (about 14% of a typical barrier) in 24, and that much higher in 11. Only 10 of the lower ones were converged saddles that lead to the products, and those were at most 0.5 eV lower.", "As a test of the program alone, VASP made r²SCAN+rVV10 single points on the same structures for 1099 steps of smaller fragments without spin. Its barriers differed from our DFT code's by a mean 0.004 eV (0.6% of their mean size), and by at most 0.03."], "outcome": "The top is a saddle that was converged on DFT's forces, with a negative curvature along its mode. DFT relaxations from its two sides gave the structures before and after it. Those could stop at 0.05 eV/Å, so either may be a shelf and no true minimum.", "top_above_the_reactants_eV": {"rev-vdW-DF2": 1.41, "r²SCAN+rVV10": 1.37, "optB88-vdW": 1.48, "RPBE": 1.55, "range": "0.18 eV, 12% of their mean size (0.11 eV without RPBE)"}, "top_above_the_free_molecule_eV": {"rev-vdW-DF2": 1.13, "r²SCAN+rVV10": 1.09, "optB88-vdW": 1.13, "RPBE": 1.68, "range": "0.59 eV, 47% of their mean size (0.04 eV without RPBE)", "signs": "agree"}, "reaction_energy_eV": {"rev-vdW-DF2": 0.29, "r²SCAN+rVV10": 0.36, "optB88-vdW": 0.21, "RPBE": 0.38, "range": "0.17 eV, 55% of their mean size (0.15 eV without RPBE)", "signs": "agree"}, "rates": {"about": "By transition-state theory, at kT/h over the highest in free energy of the top and the two sides, with no tunnelling, diffusion or count of equivalent paths. Where two fragments meet, a constant is per site, and is to be multiplied by both coverages. The adsorbate's atoms vibrate harmonically on a rigid slab, with imaginary modes and those under 50 cm⁻¹ raised to that, which understates the entropy of what is loosely bound.", "°C": [200, 300, 400], "forward": {"rev-vdW-DF2_zero_point_change_to_the_top_eV": -0.16, "rev-vdW-DF2_prefactor_over_the_top_at_300_°C_per_s": "6.0e+11", "log10_rate_constant_per_s": {"rev-vdW-DF2": [-1.6, 0.7, 2.4], "r²SCAN+rVV10": [-1.1, 1.2, 2.8], "optB88-vdW": [-2.3, 0.2, 1.9], "RPBE": [-3.1, -0.5, 1.4], "range": [2.0, 1.7, 1.4], "range_without_RPBE": [1.2, 1.0, 0.9]}}, "backward": {"rev-vdW-DF2_zero_point_change_to_the_top_eV": -0.01, "rev-vdW-DF2_prefactor_over_the_top_at_300_°C_per_s": "6.8e+12", "log10_rate_constant_per_s": {"rev-vdW-DF2": [0.9, 3.0, 4.5], "r²SCAN+rVV10": [2.2, 4.1, 5.4], "optB88-vdW": [-0.6, 1.8, 3.4], "RPBE": [0.4, 2.6, 4.1], "range": [2.8, 2.3, 2.0], "range_without_RPBE": [2.8, 2.3, 2.0]}}, "from_the_gas": {"about": "Of an ideal gas that is trapped at every collision, and then either leaves or takes this step, on 15 sites a nm².", "collisions_per_site_and_s_at_10_Pa": [12000.0, 11000.0, 10000.0], "log10_chance_per_collision": {"rev-vdW-DF2": [-14.0, -12.0, -10.6], "r²SCAN+rVV10": [-13.6, -11.7, -10.3], "optB88-vdW": [-14.0, -12.0, -10.5], "RPBE": [-19.8, -16.8, -14.6], "range": [6.2, 5.1, 4.3], "range_without_RPBE": [0.4, 0.3, 0.3]}}}, "in_rev-vdW-DF2": {"apart": {"CH3CH2CH3*": "no bond to the slab", "CH3CH2CH2*": "C to 1 Al", "H*": "H to 1 Al"}, "along_the_path": {"before": {"eV_against_the_top_on_the_structures_mesh": -1.42, "parting_C1–H4_Å": 1.1, "bonded": "no bond to the slab"}, "top": {"eV_against_the_top_on_the_structures_mesh": 0.0, "parting_C1–H4_Å": 1.5, "bonded": "C to 1 Al; H to 1 Al"}, "after": {"eV_against_the_top_on_the_structures_mesh": -1.2, "parting_C1–H4_Å": 2.57, "bonded": "C to 1 Al; H to 2 Al"}}, "at_the_top": {"bonds_to_the_slab_Å": {"C1–Al(s)": [2.23], "H4–Al(s)": [1.74]}, "own_bonds_Å": {"C1–C5": 1.52, "C5–C8": 1.53}, "bader_charge_e": -0.86, "bader_charges_e": {"C1": -0.41, "C5": 0.06, "C8": 0.03}, "work_function_eV": {"clean": 4.06, "with_it": 3.87}, "largest_move_of_a_slab_atom_Å": 0.34, "wavenumbers_cm-1": "1335i 31 32 63 139 180 211 253 447 653 743 792 883 937 1025 1054 1099 1180 1274 1299 1359 1363 1427 1445 1452 1493 2853 2878 2925 2938 2953 3003 3005", "structure_Å": "C1 0.00 0.00 2.38; H2 0.94 -0.58 2.37; H3 0.24 0.95 2.89; H4 -0.76 0.79 1.36; C5 -1.12 -0.77 3.06; H6 -1.22 -1.76 2.59; H7 -2.08 -0.25 2.89; C8 -0.90 -0.94 4.57; H9 -0.83 0.04 5.07; H10 -1.73 -1.50 5.03; H11 0.03 -1.49 4.77; Al(s) 0.11 -0.12 0.16"}}, "notes": ["In RPBE the reactant lies above the free molecule at this structure, so that method's rates here mean little.", "No barrier was sought between the gas and its adsorbed state."], "run_times": ["a search for a fragment's poses with the learned potential PET-MAD (99 atoms): 417 s on 16 vCPUs (AMD EPYC).", "a search for a step's saddles with the learned potential PET-MAD (99 atoms): 873 s on 16 vCPUs (AMD EPYC).", "rev-vdW-DF2 search for a saddle and its ends in our DFT code, with the learned potential PET-MAD choosing the steps, 2 runs (99 atoms): 1,040 to 1,566 s each on 16 vCPUs (AMD EPYC).", "rev-vdW-DF2 relaxation of a slab in our DFT code (88 atoms): 45 s on 16 vCPUs (AMD EPYC).", "rev-vdW-DF2 single point on a slab in our DFT code, with a search for lower electronic states, 3 runs (88 to 99 atoms): 29 to 279 s each on 16 vCPUs (AMD EPYC).", "r²SCAN+rVV10 single point on a slab in our DFT code, with a search for lower electronic states, 2 runs (88 to 99 atoms): 112 to 194 s each on 16 vCPUs (AMD EPYC).", "optB88-vdW single point on a slab in our DFT code, with a search for lower electronic states, 2 runs (88 to 99 atoms): 32 to 83 s each on 16 vCPUs (AMD EPYC).", "RPBE single point on a slab in our DFT code, with a search for lower electronic states, 2 runs (88 to 99 atoms): 34 to 50 s each on 16 vCPUs (AMD EPYC).", "searches for saddles and their ends with a learned potential, and not DFT (99 atoms): 23 s on one shared H100.", "rev-vdW-DF2 force constants of an adsorbate by finite differences in our DFT code, 2 runs (99 atoms): 841 to 1,201 s each on 16 vCPUs (AMD EPYC)."]}